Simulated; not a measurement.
{"property": "hyperfine couplings of a paramagnetic defect, as ESR and ENDOR would see them", "host": "wurtzite GaN", "formula": "GaN", "defect": "Be on a site of Ga next to Sc on a site of Ga", "symbol": "Be_Ga–Sc_Ga", "charge": 0, "spin_S": "1/2", "method": "Every coupling is calculated by DFT, and not measured, in the plane-wave PAW program VASP 6.6.1 (a patched build), with the tensors as in Szász, Hornos, Marsman and Gali (Phys. Rev. B 88, 075202). Each is under its method's name: the screened hybrid HSE06; DD-PBE0, an unscreened hybrid with a share of 1/ε∞ = 0.184 of exact exchange (with ε∞ from r²SCAN in our DFT code); the meta-GGA r²SCAN; or the GGA PBEsol. With less exact exchange a trapped carrier tends to spread further. The cell has 156 sites, on r²SCAN's lattice from our DFT code, with the Γ point alone, a cutoff of 405 eV and the PAW files Be_sv, Ga_d_GW, N and Sc_sv. The starting structure and the spin came from an earlier search over sites, shapes and spins, in r²SCAN and HSE06 in our DFT code. HSE06 relaxed it at that spin, aiming at forces under 0.05 eV/Å. Each method was then made self-consistent at that one structure and spin, from HSE06's orbitals. To show the one k-point's error, which is probably smaller in the hybrids, PBEsol was also run on a 2×2×2 Monkhorst–Pack mesh. The contact term includes VASP's perturbative term for the core's polarisation at N and Sc, which VASP finds with a GGA's potential in every method. It leaves out the frozen core's polarisation at Ga. The calculation is scalar-relativistic, with no spin–orbit coupling, and so has no g shift and no orbital term. It has no vibrations either. Nuclear spins, moments and abundances are from EasySpin's table, after Stone (IAEA INDC(NDS)-0658 and 0650).", "lab_check": "For nuclei other than transition-metal guests' own, the method passed its check against 73 measured couplings of 45 centres: HSE06's median error in a coupling's size was 7%, with 65 within 30%. DD-PBE0's was 7%, r²SCAN's 10% and PBEsol's 19%. HSE06's median error in 16 measured quadrupole couplings' sizes was 8%, and 58 of 71 centres had the point group of their source's model. Signs weren't checked, and many of the measured values were read from abstracts or from others' tables. Another 8 measured centres have no finished calculation.", "known_error": "In tests in HSE06 on a few centres, the largest coupling of the atom with the most spin changed by up to 7% in a cell twice as large (5 centres, in SiC, AlN, Si₃N₄ and HfO₂), by up to 3% with a higher cutoff and finer grids (9 centres), and by under 1% when relaxed further (10). In the first two of those tests, weaker couplings changed by up to 11% and 6%. All of those were at the Γ point. For five more centres in smaller cells of InGaZnO₄, In₂O₃ and ZnO, three of them at a mean-value point, the higher cutoff and finer grids changed none by over 4%. In narrower gaps the spin reaches further, and the errors are larger: for Se⁺ in Si, in PBEsol, 512 sites on a mesh changed the nearest Si's coupling by about 20%, and a weaker one by over a factor of two. Each PAW file was tested on a few small radicals or free ions, against all-electron X2C in PySCF in the same functional, with the coupling's operator by our own code. Each isotope below has VASP's error in a for the worst test with s-like spin, and for the worst with pure p or d spin, whose a comes from polarisation alone, where there was such a test. Those errors are percentages of the all-electron HSE06 value, and a positive one lies on the side away from zero. With p or d spin, much of r²SCAN's and PBEsol's difference from HSE06 in a is this error in the core's treatment, so b and the atoms' spins compare the functionals more fairly. The field gradients weren't tested in that way. Quadrupole couplings of B, Zn, Ga, Ge and In may be somewhat off. Searching 61 defects again, with three times the random moves, found a lower state at 7 of their 183 stable charges (4%).", "definitions": "Couplings are for H = S·A·I, with the state's whole spin S, and include the sign of the isotope's magnetic moment. The isotropic part a is the contact term. The axial part b is half of the dipolar principal value of largest size, so an axial tensor has a + 2b along its axis and a − b across it. At g = 2, 28.0 MHz splits a line by 1 mT. Vzz is the electric field gradient's principal value of largest size, and η is |Vxx − Vyy|/|Vzz|. In the methods other than HSE06, b and Vzz are from the principal values whose axes lie nearest to HSE06's. An atom's spin is the net spin, in electrons, of all the space that is nearer to it than to any other atom, so a vacancy's is shared among its neighbours. The parts by angular momentum are those within its PAW sphere, which misses much of a diffuse orbital and can take in some of a neighbour's. Places are in Å from the defect's middle. They and the axes are in the Cartesian frame of the primitive cell below. A small v is a vacancy.", "notes": ["The quadrupole coupling of Be may be somewhat too large, through its PAW file.", "In r²SCAN the a of Be is a little rough. "], "structure_in_HSE06": {"in_words": "One Sc lies on a 4-fold site of Ga, with 4 N at 2.06 to 2.09 Å. One Be lies 0.49 Å from a 4-fold site of Ga, with 3 N at 1.68 to 1.70 Å. Those two atoms are 3.26 Å apart.", "atoms_as_element_x_y_z_spin": ["Sc 0.00 -1.12 1.18 0.00", "Be 0.00 1.12 -1.18 0.00", "N 0.00 0.81 0.47 0.02", "N -1.48 1.55 -1.90 0.02", "N 1.48 1.55 -1.90 0.02", "N -1.69 -2.16 0.62 0.00", "N 1.69 -2.16 0.62 0.00", "N 0.00 -1.18 3.27 0.00", "N 0.00 -1.43 -2.00 0.80"]}, "spin_on_all_atoms_by_element": {"HSE06": {"Be": 0.0, "Ga": -0.01, "N": 1.01, "Sc": 0.0}, "DD-PBE0": {"Be": 0.0, "Ga": -0.01, "N": 1.01, "Sc": 0.0}, "r²SCAN": {"Be": 0.0, "Ga": -0.02, "N": 1.02, "Sc": 0.0}, "PBEsol": {"Be": 0.0, "Ga": 0.0, "N": 0.99, "Sc": 0.0}, "PBEsol on the mesh": {"Be": 0.0, "Ga": 0.01, "N": 0.99, "Sc": 0.0}}, "isotopes": {"⁹Be": {"I": "3/2", "γ/2π_MHz/T": -5.983, "Q_barn": 0.0529, "natural_abundance_percent": 100.0, "tests_on_radicals": {"with s-like spin": {"all_electron_a_in_HSE06_MHz": -180, "VASP's_error_percent": {"HSE06": 0, "r²SCAN": -8, "PBEsol": 1}}, "VASP's_error_in_b_in_HSE06_percent": -4}}, "⁴⁵Sc": {"I": "7/2", "γ/2π_MHz/T": 10.359, "Q_barn": -0.22, "natural_abundance_percent": 100.0, "tests_on_radicals": {"with pure d spin": {"all_electron_a_in_HSE06_MHz": -230, "VASP's_error_percent": {"HSE06": 3, "r²SCAN": -24, "PBEsol": 4}}, "with s-like spin": {"all_electron_a_in_HSE06_MHz": 1569, "VASP's_error_percent": {"HSE06": -4, "r²SCAN": 1, "PBEsol": -4}}, "VASP's_error_in_b_in_HSE06_percent": 13}}, "¹⁴N": {"I": "1", "γ/2π_MHz/T": 3.078, "Q_barn": 0.02044, "natural_abundance_percent": 99.632, "tests_on_radicals": {"with s-like spin": {"all_electron_a_in_HSE06_MHz": 127, "VASP's_error_percent": {"HSE06": 2, "r²SCAN": 13, "PBEsol": 5}}, "with pure p spin": {"all_electron_a_in_HSE06_MHz": 26.2, "VASP's_error_percent": {"HSE06": 6, "r²SCAN": 67, "PBEsol": 22}}, "VASP's_error_in_b_in_HSE06_percent": 3}}, "⁶⁹Ga": {"I": "3/2", "γ/2π_MHz/T": 10.248, "Q_barn": 0.171, "natural_abundance_percent": 60.108, "tests_on_radicals": {"with s-like spin": {"all_electron_a_in_HSE06_MHz": 1783, "VASP's_error_percent": {"HSE06": -1, "r²SCAN": -3, "PBEsol": 0}}, "with pure p spin": {"all_electron_a_in_HSE06_MHz": -310, "VASP's_error_percent": {"HSE06": 22, "r²SCAN": 31, "PBEsol": 5}}, "VASP's_error_in_b_in_HSE06_percent": -2}}}, "about_the_shells": "No symmetry was imposed on the runs. The approximate point group has those of the crystal's operations that keep the nearby atoms within 0.07 Å (0.2 Å in a flexible network, if its bonds match), and the main spins and their couplings within 15%, in HSE06 or on a mesh if one was run. Spins and tensors are averaged over it, since the supercell and its k-point often have less symmetry than the defect. Where they split like nuclei by more than that, the group found is too low. A shell is the nuclei of one element that lie about as far from the defect's middle and whose principal values match within about 5% of the largest, by symmetry or by chance. Its values are their mean, and its place, neighbours and axis are those of one of them. Only the defect's own atoms, those with the most spin and the most strongly coupled are given, and none that lies nearly as close to the defect's image in the next cell. The values are for one frozen structure, whose spin can be gathered on fewer atoms than ESR finds. A real centre that hops or tunnels between like distortions shows their average, and one on another of the host's sites may differ.", "approximate_point_group": "Cs", "shells": [{"nucleus": "⁹Be", "count": 1, "role": "the defect's own", "place_Å": "0.00 1.12 -1.18", "from_the_nearest_atom_with_the_most_spin_Å": 2.69, "neighbours": "3 N at 1.68 to 1.70 Å", "spin_on_each_atom": {"HSE06": 0.002, "DD-PBE0": 0.002, "r²SCAN": -0.001, "PBEsol": 0.001, "PBEsol on the mesh": 0.002}, "spin_in_its_sphere_in_HSE06": {"s": -0.001, "p": -0.003}, "isotropic_a_MHz": {"HSE06": 1.43, "DD-PBE0": 1.23, "r²SCAN": 1.68, "PBEsol": 0.14, "PBEsol on the mesh": 0.09}, "axial_b_MHz": {"HSE06": -0.49, "DD-PBE0": -0.45, "r²SCAN": -0.4, "PBEsol": -0.28, "PBEsol on the mesh": -0.31}, "principal_values_in_HSE06_MHz": [1.93, 1.91, 0.45], "axis_of_b_in_HSE06": "0.00 0.96 0.29", "quadrupole_coupling_eQVzz/h_MHz": {"HSE06": 2.06, "DD-PBE0": 2.04, "r²SCAN": 1.96, "PBEsol": 1.92, "PBEsol on the mesh": 1.92}, "η_in_HSE06": 0.01}, {"nucleus": "⁴⁵Sc", "count": 1, "role": "the defect's own", "place_Å": "0.00 -1.12 1.18", "from_the_nearest_atom_with_the_most_spin_Å": 3.19, "neighbours": "4 N at 2.06 to 2.09 Å", "spin_on_each_atom": {"HSE06": -0.001, "DD-PBE0": -0.001, "r²SCAN": 0.0, "PBEsol": 0.002, "PBEsol on the mesh": 0.002}, "isotropic_a_MHz": {"HSE06": -1.29, "DD-PBE0": -1.26, "r²SCAN": -0.83, "PBEsol": -1.11, "PBEsol on the mesh": -1.02}, "core's_part_of_a_in_HSE06_MHz": 0.0, "axial_b_MHz": {"HSE06": 0.3, "DD-PBE0": 0.28, "r²SCAN": 0.28, "PBEsol": -0.04, "PBEsol on the mesh": -0.11}, "principal_values_in_HSE06_MHz": [-1.86, -1.31, -0.7], "quadrupole_coupling_eQVzz/h_MHz": {"HSE06": -9.7, "DD-PBE0": -9.57, "r²SCAN": -9.53, "PBEsol": -8.8, "PBEsol on the mesh": -8.85}, "η_in_HSE06": 0.64}, {"nucleus": "¹⁴N", "count": 1, "role": "the one with the most spin in HSE06", "place_Å": "0.00 -1.43 -2.00", "neighbours": "3 Ga at 1.95 to 1.96 Å", "spin_on_each_atom": {"HSE06": 0.801, "DD-PBE0": 0.769, "r²SCAN": 0.736, "PBEsol": 0.56, "PBEsol on the mesh": 0.593}, "spin_in_its_sphere_in_HSE06": {"s": 0.021, "p": 0.514}, "isotropic_a_MHz": {"HSE06": 31.0, "DD-PBE0": 27.9, "r²SCAN": 52.0, "PBEsol": 18.3, "PBEsol on the mesh": 19.1}, "core's_part_of_a_in_HSE06_MHz": -37.3, "axial_b_MHz": {"HSE06": 36.5, "DD-PBE0": 35.3, "r²SCAN": 34.3, "PBEsol": 25.5, "PBEsol on the mesh": 26.9}, "principal_values_in_HSE06_MHz": [104, -5.64, -5.49], "axis_of_b_in_HSE06": "0.00 0.95 0.31", "quadrupole_coupling_eQVzz/h_MHz": {"HSE06": 4.4, "DD-PBE0": 4.16, "r²SCAN": 3.82, "PBEsol": 2.38, "PBEsol on the mesh": 2.67}, "η_in_HSE06": 0.03}, {"nucleus": "⁶⁹Ga", "count": 2, "place_Å": "1.68 -2.15 -1.31", "from_the_nearest_atom_with_the_most_spin_Å": 1.95, "neighbours": "4 N at 1.92 to 1.95 Å", "spin_on_each_atom": {"HSE06": -0.005, "DD-PBE0": -0.004, "r²SCAN": -0.006, "PBEsol": -0.001, "PBEsol on the mesh": -0.001}, "spin_in_its_sphere_in_HSE06": {"s": -0.006, "p": -0.01, "d": 0.009}, "isotropic_a_MHz": {"HSE06": -100, "DD-PBE0": -96.8, "r²SCAN": -102, "PBEsol": -75.6, "PBEsol on the mesh": -76.2}, "axial_b_MHz": {"HSE06": -0.92, "DD-PBE0": -1.13, "r²SCAN": -0.89, "PBEsol": -1.78, "PBEsol on the mesh": -1.83}, "principal_values_in_HSE06_MHz": [-102, -100, -98.5], "quadrupole_coupling_eQVzz/h_MHz": {"HSE06": 14.2, "DD-PBE0": 13.8, "r²SCAN": 12.9, "PBEsol": 11.1, "PBEsol on the mesh": 11.4}, "η_in_HSE06": 0.44}, {"nucleus": "⁶⁹Ga", "count": 1, "place_Å": "0.00 -1.19 -3.94", "from_the_nearest_atom_with_the_most_spin_Å": 1.96, "neighbours": "4 N at 1.92 to 1.96 Å", "spin_on_each_atom": {"HSE06": -0.004, "DD-PBE0": -0.003, "r²SCAN": -0.005, "PBEsol": 0.0, "PBEsol on the mesh": 0.0}, "spin_in_its_sphere_in_HSE06": {"s": -0.005, "p": -0.01, "d": 0.009}, "isotropic_a_MHz": {"HSE06": -92.0, "DD-PBE0": -88.7, "r²SCAN": -95.0, "PBEsol": -71.8, "PBEsol on the mesh": -73.2}, "axial_b_MHz": {"HSE06": 2.71, "DD-PBE0": 2.69, "r²SCAN": 2.56, "PBEsol": 2.71, "PBEsol on the mesh": 2.7}, "principal_values_in_HSE06_MHz": [-96.3, -93.1, -86.6], "axis_of_b_in_HSE06": "0.00 0.80 -0.60", "quadrupole_coupling_eQVzz/h_MHz": {"HSE06": 15.0, "DD-PBE0": 14.4, "r²SCAN": 13.3, "PBEsol": 10.5, "PBEsol on the mesh": 11.0}, "η_in_HSE06": 0.35}, {"nucleus": "⁶⁹Ga", "count": 1, "place_Å": "0.00 -4.87 -1.31", "from_the_nearest_atom_with_the_most_spin_Å": 3.5, "neighbours": "4 N at 1.94 to 1.95 Å", "spin_on_each_atom": {"HSE06": -0.002, "DD-PBE0": -0.002, "r²SCAN": -0.002, "PBEsol": -0.001, "PBEsol on the mesh": -0.001}, "spin_in_its_sphere_in_HSE06": {"s": -0.001, "p": -0.001}, "isotropic_a_MHz": {"HSE06": -9.49, "DD-PBE0": -10.1, "r²SCAN": -12.9, "PBEsol": -13.9, "PBEsol on the mesh": -13.9}, "axial_b_MHz": {"HSE06": 0.44, "DD-PBE0": 0.45, "r²SCAN": 0.52, "PBEsol": 0.59, "PBEsol on the mesh": 0.56}, "principal_values_in_HSE06_MHz": [-10.1, -9.78, -8.61], "axis_of_b_in_HSE06": "0.00 0.98 -0.19", "quadrupole_coupling_eQVzz/h_MHz": {"HSE06": 1.75, "DD-PBE0": 1.69, "r²SCAN": 1.64, "PBEsol": 1.4, "PBEsol on the mesh": 1.47}, "η_in_HSE06": 0.46}, {"nucleus": "¹⁴N", "count": 2, "place_Å": "-1.60 -3.97 -1.96", "from_the_nearest_atom_with_the_most_spin_Å": 3.0, "neighbours": "4 Ga at 1.94 to 1.95 Å", "spin_on_each_atom": {"HSE06": 0.046, "DD-PBE0": 0.049, "r²SCAN": 0.053, "PBEsol": 0.057, "PBEsol on the mesh": 0.057}, "spin_in_its_sphere_in_HSE06": {"s": 0.002, "p": 0.034}, "isotropic_a_MHz": {"HSE06": 3.68, "DD-PBE0": 3.27, "r²SCAN": 4.52, "PBEsol": 2.3, "PBEsol on the mesh": 2.79}, "core's_part_of_a_in_HSE06_MHz": -2.56, "axial_b_MHz": {"HSE06": 2.62, "DD-PBE0": 2.8, "r²SCAN": 3.0, "PBEsol": 3.05, "PBEsol on the mesh": 2.99}, "principal_values_in_HSE06_MHz": [8.92, 1.06, 1.05], "axis_of_b_in_HSE06": "0.37 0.92 0.09", "quadrupole_coupling_eQVzz/h_MHz": {"HSE06": 0.17, "DD-PBE0": 0.19, "r²SCAN": 0.2, "PBEsol": 0.22, "PBEsol on the mesh": 0.21}, "η_in_HSE06": 0.46}, {"nucleus": "⁶⁹Ga", "count": 2, "caution": "Some of these results are doubtful; see the notes after them.", "place_Å": "1.59 3.41 -1.31", "from_the_nearest_atom_with_the_most_spin_Å": 5.15, "neighbours": "4 N at 1.94 to 1.96 Å", "spin_on_each_atom": {"HSE06": 0.001, "DD-PBE0": 0.001, "r²SCAN": 0.001, "PBEsol": 0.002, "PBEsol on the mesh": 0.002}, "spin_in_its_sphere_in_HSE06": {"p": 0.001, "d": 0.001}, "isotropic_a_MHz": {"HSE06": -6.68, "DD-PBE0": -7.87, "r²SCAN": -9.89, "PBEsol": -11.0, "PBEsol on the mesh": -6.41}, "axial_b_MHz": {"HSE06": 1.32, "DD-PBE0": 1.48, "r²SCAN": 1.68, "PBEsol": 2.1, "PBEsol on the mesh": 1.97}, "principal_values_in_HSE06_MHz": [-8.11, -7.9, -4.04], "axis_of_b_in_HSE06": "-0.04 0.95 0.32", "quadrupole_coupling_eQVzz/h_MHz": {"HSE06": -3.29, "DD-PBE0": -3.23, "r²SCAN": -3.19, "PBEsol": -2.97, "PBEsol on the mesh": -2.89}, "η_in_HSE06": 0.88, "notes_on_the_results": {"caution": ["Between the one k-point and the mesh, PBEsol differs by over a third in this shell's largest hyperfine coupling, so every method is rough there."]}}], "agreement_between_methods": {"about": "Each is against HSE06. The overlap is 1 − Σ|s − s′|/Σ(|s| + |s′|) over all atoms, and is 1 where their spins are the same. The counts and the mean are over the shells above that have a principal value of 5 MHz or more in HSE06, and the mean is of the changes' sizes, in the principal value whose axis lies nearest to that of HSE06's largest.", "DD-PBE0": {"overlap_of_the_atoms'_spins": 0.97, "shells_with_the_same_sign_of_a": "6 of 6", "same_strongest_shell": false, "mean_change_in_the_largest_principal_value_percent": 6}, "r²SCAN": {"overlap_of_the_atoms'_spins": 0.93, "shells_with_the_same_sign_of_a": "6 of 6", "same_strongest_shell": true, "mean_change_in_the_largest_principal_value_percent": 20}, "PBEsol": {"overlap_of_the_atoms'_spins": 0.77, "shells_with_the_same_sign_of_a": "6 of 6", "same_strongest_shell": false, "mean_change_in_the_largest_principal_value_percent": 32}}, "host_crystal": {"space_group": "P6_3mc", "primitive_cell_Å": ["3.1839 0.0000 0.0000", "-1.5920 2.7574 0.0000", "0.0000 0.0000 5.1846"], "supercell_matrix": [[3, -1, 1], [-2, -3, 2], [1, -2, -2]], "nearest_image_Å": 12.6}, "run_times": ["a rough start in PBEsol or PBEsol+U, an HSE06 relaxation, and the couplings in HSE06 and then in the three other methods, and in PBEsol on a mesh, in VASP (156 atoms): 20,799 s on 32 vCPUs (AMD EPYC)."]}